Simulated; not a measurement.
{"formula": "La6Zn7", "space_group": "R-3m", "property": "relaxed structure and formation energy", "method": {"name": "r²SCAN", "program": "dft", "known_error": "On alloys and other crystals with few anions or none in our tests, it missed measured formation enthalpies by 0.05 eV per atom and volumes by 1.5% on average. Its competing phases and elements may have used any of our builds. Put on one zero, their energies agreed within 0.13 meV per atom in nine of ten, but about one magnetic run in fifty ended in another state."}, "notes": ["A learned potential took the relaxation's first steps, and DFT finished it. No distortion of lower symmetry was looked for, except any that an order of spins or orbitals brings, so the crystal may be unstable against one.", "The hull is built from a list of measured and predicted phases of these elements, in the same method. Most of those were relaxed by a learned potential and then loosely by DFT, which in a few left the potential's cell as it was.", "The states at the Fermi level are averaged over about 0.1 eV.", "A label such as La1 counts that element's sites, in the structure's order.", "The formation energy is relative to double hcp La and hcp Zn.", "Our list of phases has no other structure of this formula, so none was compared."], "structure": {"cell": {"a": 5.826, "c": 31.828}, "sites": [["La", "6c", 0, 0, 0.1716], ["La", "6c", 0, 0, 0.3439], ["La", "6c", 0, 0, 0.4436], ["Zn", "3a", 0, 0, 0], ["Zn", "18h", 0.1547, 0.8453, 0.9296]], "relaxed_in": "r²SCAN", "before_relaxation": {"source": "a calculated one from the Alexandria database", "space_group": "R-3m", "cell": {"a": 5.845, "c": 32.035}, "sites": [["La", "6c", 0, 0, 0.1713], ["La", "6c", 0, 0, 0.3443], ["La", "6c", 0, 0, 0.4447], ["Zn", "3a", 0, 0, 0], ["Zn", "18h", 0.1578, 0.8422, 0.9291]]}}, "values": {"formation_energy_eV_per_atom": -0.25, "energy_above_hull_meV_per_atom": 95, "cohesive_energy_eV_per_atom": 2.86, "band_gap_eV": 0.0, "states_at_fermi_level_per_eV_per_atom": 0.85, "unenhanced_sommerfeld_coefficient_mJ_per_K2_per_mol_of_atoms": 2.01, "density_g_per_cm3": 6.87, "volume_Å3_per_atom": 23.99, "magnetic_order": "none", "dimensions_of_bonding": 3, "is_polar": false, "nearest_neighbours_Å": {"Zn–Zn": 2.7, "La–Zn": 3.14, "La–La": 3.17}, "neighbours": {"La1": "9 La (3 at 3.38, 3 at 3.74 and 3 at 3.89 Å) and 6 Zn (3 at 3.42 and 3 at 3.58 Å)", "La2": "12 Zn (3 at 3.14, 3 at 3.38 and 6 at 3.48 Å) and 4 La (1 at 3.17 and 3 at 3.43 Å)", "La3": "8 La (1 at 3.17 and 7 at 3.59 to 3.89 Å) and 6 Zn at 3.18 Å", "Zn1": "6 Zn at 2.73 Å and 6 La at 3.38 Å [icosahedron]", "Zn2": "5 Zn (2 at 2.70, 1 at 2.73 and 2 at 3.12 Å) and 7 La at 3.14 to 3.58 Å [distorted icosahedron]"}, "lowest_mixture_of_other_formulas": [{"formula": "LaZn", "space_group": "Pm-3m", "share_of_atoms": 0.769, "formation_energy_eV_per_atom": -0.329, "structure_is_from": "the Materials Project"}, {"formula": "LaZn2", "space_group": "Imma", "share_of_atoms": 0.231, "formation_energy_eV_per_atom": -0.4, "structure_is_from": "the Materials Project"}], "energy_above_that_mixture_meV_per_atom": 95}, "notes_on_the_results": {"notes": ["No lower state came from starting with parallel or opposed spins."]}, "run_times": {"relaxation_and_ground_state": ["The learned potential PET-MAD, first guess at the structure, which DFT may not use (13 atoms): 13 s on 4 vCPUs (AMD EPYC).", "r²SCAN single point, 14 runs (13 atoms): from 7 s (108 k-points, light settings) to 23 s (108 k-points, spin-polarised, light settings) on 4 vCPUs (AMD EPYC), summing to 3.8 min.", "r²SCAN single point, 3 runs (26 atoms, spin-polarised, light settings): from 11 s (64 k-points) to 33 s (54 k-points) on 16 vCPUs, summing to 64 s.", "r²SCAN relaxation (13 atoms, 196 k-points, 5 steps): 11 s on 16 vCPUs (Intel Xeon).", "r²SCAN single point with band energies (13 atoms, 196 k-points, bands at 98 k-points): 17 s on 16 vCPUs (AMD EPYC).", "Together these used 40 vCPU-minutes."]}}